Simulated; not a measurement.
{"series": "Binding of C₂O₄²⁻, to give M(III) with 1 × oxalate, at a net charge of +1", "what_changes": "the element M", "about": "These values are gathered from the members' own records, and the series may have further members that aren't given here. A pair of members is compared in the methods that have both. The methods disagree on it if two put it in opposite orders, each by more than any stated margin, and it's otherwise too close to tell if one is within that margin. Signs are counted likewise. A percentage is null where the mean size is within the margin. Agreement between methods doesn't show that they're right.", "quantities": [{"quantity": "log₁₀ K of binding, with 12 outer waters", "methods_and_checks": ["Single points in def2-TZVPD and SMD water, with any CCSD(T) in a local approximation (DLPNO) and near its basis limit, on B3LYP-D4's structures and vibrations of the lowest forms that a learned potential proposed, at 25 °C. Any CCSD(T) has ωB97M-V's outer waters. All methods share their arrangements, which scatter by about 6 kJ/mol a solute, so small differences between members may be chance. Against 553 binding constants that were measured, or follow from measured constants, ωB97M-V's values with 12 outer waters were 2.5 powers of ten off on average (50% of their mean size), with a mean error of +1.8. The other methods' average misses were: PBE0-D3(BJ) 3.3, r²SCAN-D4 2.9, CCSD(T) 2.5 (on 131). Between like-charged cases that differ only in the ion or the ligand, the 2741 changes were off by 67% of their measured mean size, and 92% of the 1754 of a power of ten or more had the right sign. Within one oxidation state, the 2708 changes were off by 67% of their measured mean size, and 92% of the 1736 of a power of ten or more had the right sign. The check of ωB97M-V, whose marks were 2 powers of ten, 50% and 85%, was missed."], "members": [{"member": "Al", "note": "[Al(H₂O)₆]³⁺ + C₂O₄²⁻ ⇌ [Al(C₂O₄)(H₂O)₄]⁺ + 2 H₂O.", "ωB97M-V": 12.1, "PBE0-D3(BJ)": 13.2, "r²SCAN-D4": 12.4, "CCSD(T)": 13.9}, {"member": "Sc", "note": "[Sc(H₂O)₇]³⁺ + C₂O₄²⁻ ⇌ [Sc(C₂O₄)(H₂O)₅]⁺ + 2 H₂O.", "ωB97M-V": 12.2, "PBE0-D3(BJ)": 14.2, "r²SCAN-D4": 13.2, "CCSD(T)": 14.5}, {"member": "Ti", "note": "[Ti(H₂O)₆]³⁺ + C₂O₄²⁻ ⇌ [Ti(C₂O₄)(H₂O)₄]⁺ + 2 H₂O.", "ωB97M-V": 9.6, "PBE0-D3(BJ)": 10.4, "r²SCAN-D4": 10.6}, {"member": "V", "note": "[V(H₂O)₆]³⁺ + C₂O₄²⁻ ⇌ [V(C₂O₄)(H₂O)₄]⁺ + 2 H₂O.", "ωB97M-V": 8.1, "PBE0-D3(BJ)": 9.7, "r²SCAN-D4": 9.9}, {"member": "Cr", "note": "[Cr(H₂O)₆]³⁺ + C₂O₄²⁻ ⇌ [Cr(C₂O₄)(H₂O)₄]⁺ + 2 H₂O.", "ωB97M-V": 11.2, "PBE0-D3(BJ)": 12.0, "r²SCAN-D4": 11.3}, {"member": "Mn", "note": "[Mn(H₂O)₆]³⁺ + C₂O₄²⁻ ⇌ [Mn(C₂O₄)(H₂O)₄]⁺ + 2 H₂O.", "ωB97M-V": 13.8, "PBE0-D3(BJ)": 14.7, "r²SCAN-D4": 14.8}, {"member": "Fe", "note": "[Fe(H₂O)₆]³⁺ + C₂O₄²⁻ ⇌ [Fe(C₂O₄)(H₂O)₄]⁺ + 2 H₂O.", "ωB97M-V": 10.0, "PBE0-D3(BJ)": 11.2, "r²SCAN-D4": 11.6}, {"member": "Co", "note": "[Co(H₂O)₆]³⁺ + C₂O₄²⁻ ⇌ [Co(C₂O₄)(H₂O)₄]⁺ + 2 H₂O. Its record lists a doubt.", "ωB97M-V": 14.0, "PBE0-D3(BJ)": 14.6, "r²SCAN-D4": 15.6, "CCSD(T)": 20.4}, {"member": "Ga", "note": "[Ga(H₂O)₆]³⁺ + C₂O₄²⁻ ⇌ [Ga(C₂O₄)(H₂O)₄]⁺ + 2 H₂O.", "ωB97M-V": 11.5, "PBE0-D3(BJ)": 13.2, "r²SCAN-D4": 11.9, "CCSD(T)": 15.0}, {"member": "Y", "note": "[Y(H₂O)₈]³⁺ + C₂O₄²⁻ ⇌ [Y(C₂O₄)(H₂O)₇]⁺ + H₂O.", "ωB97M-V": 8.7, "PBE0-D3(BJ)": 7.1, "r²SCAN-D4": 8.3}, {"member": "Mo", "note": "[Mo(H₂O)₆]³⁺ + C₂O₄²⁻ ⇌ [Mo(C₂O₄)(H₂O)₄]⁺ + 2 H₂O.", "ωB97M-V": 11.0, "PBE0-D3(BJ)": 12.9, "r²SCAN-D4": 12.5}, {"member": "Ru", "note": "[Ru(H₂O)₆]³⁺ + C₂O₄²⁻ ⇌ [Ru(C₂O₄)(H₂O)₄]⁺ + 2 H₂O.", "ωB97M-V": 12.3, "PBE0-D3(BJ)": 13.9, "r²SCAN-D4": 13.9}, {"member": "Rh", "note": "[Rh(H₂O)₆]³⁺ + C₂O₄²⁻ ⇌ [Rh(C₂O₄)(H₂O)₄]⁺ + 2 H₂O.", "ωB97M-V": 14.8, "PBE0-D3(BJ)": 15.5, "r²SCAN-D4": 16.2, "CCSD(T)": 20.2}, {"member": "In", "note": "[In(H₂O)₆]³⁺ + C₂O₄²⁻ ⇌ [In(C₂O₄)(H₂O)₄]⁺ + 2 H₂O.", "ωB97M-V": 10.5, "PBE0-D3(BJ)": 11.8, "r²SCAN-D4": 11.1, "CCSD(T)": 13.5}, {"member": "La", "note": "[La(H₂O)₉]³⁺ + C₂O₄²⁻ ⇌ [La(C₂O₄)(H₂O)₆]⁺ + 3 H₂O.", "ωB97M-V": 6.4, "PBE0-D3(BJ)": 9.3, "r²SCAN-D4": 7.2}, {"member": "Ce", "note": "[Ce(H₂O)₈]³⁺ + C₂O₄²⁻ ⇌ [Ce(C₂O₄)(H₂O)₇]⁺ + H₂O.", "ωB97M-V": 7.9, "PBE0-D3(BJ)": 6.9, "r²SCAN-D4": 8.3}, {"member": "Ir", "note": "[Ir(H₂O)₆]³⁺ + C₂O₄²⁻ ⇌ [Ir(C₂O₄)(H₂O)₄]⁺ + 2 H₂O.", "ωB97M-V": 12.2, "PBE0-D3(BJ)": 12.9, "r²SCAN-D4": 13.1, "CCSD(T)": 16.9}, {"member": "Au", "note": "[Au(H₂O)₄]³⁺ + C₂O₄²⁻ ⇌ [Au(C₂O₄)(H₂O)₂]⁺ + 2 H₂O.", "ωB97M-V": 12.6, "PBE0-D3(BJ)": 13.8, "r²SCAN-D4": 13.6, "CCSD(T)": 19.9}, {"member": "Bi", "note": "[Bi(H₂O)₈]³⁺ + C₂O₄²⁻ ⇌ [Bi(C₂O₄)(H₂O)₆]⁺ + 2 H₂O.", "ωB97M-V": 12.9, "PBE0-D3(BJ)": 13.6, "r²SCAN-D4": 13.0, "CCSD(T)": 17.0}], "agreement": {"margin": 0.5, "all methods": {"on_each_member's_sign": {"agree": 19, "disagree": 0}, "on_each_pair's_order": {"agree": 126, "disagree": 7, "too_close_to_tell": 38}}, "PBE0-D3(BJ) against ωB97M-V": {"on_each_member's_sign": {"agree": 19, "disagree": 0}, "on_each_pair's_order": {"agree": 136, "disagree": 4, "too_close_to_tell": 31}, "mean_difference": 1.01, "mean_absolute_difference_as_percent_of_the_mean_size": 11.5, "mean_absolute_difference_in_changes_between_members_as_percent_of_their_mean_size": 40.7}, "r²SCAN-D4 against ωB97M-V": {"on_each_member's_sign": {"agree": 19, "disagree": 0}, "on_each_pair's_order": {"agree": 140, "disagree": 2, "too_close_to_tell": 29}, "mean_difference": 0.879, "mean_absolute_difference_as_percent_of_the_mean_size": 8.3, "mean_absolute_difference_in_changes_between_members_as_percent_of_their_mean_size": 27.6}, "CCSD(T) against ωB97M-V": {"on_each_member's_sign": {"agree": 9, "disagree": 0}, "on_each_pair's_order": {"agree": 22, "disagree": 1, "too_close_to_tell": 13}, "mean_difference": 4.28, "mean_absolute_difference_as_percent_of_the_mean_size": 34.1, "mean_absolute_difference_in_changes_between_members_as_percent_of_their_mean_size": 150.9}}}, {"quantity": "log₁₀ K of binding, with no outer waters", "methods_and_checks": ["Single points in def2-TZVPD and SMD water, with any CCSD(T) in a local approximation (DLPNO) and near its basis limit, on B3LYP-D4's structures and vibrations of the lowest forms that a learned potential proposed, at 25 °C. Each species' form was chosen by ωB97M-V, allowing for outer waters, and so needn't be its lowest without them, or in another method. Against 553 binding constants that were measured, or follow from measured constants, ωB97M-V's values with no outer waters were 9.3 powers of ten off on average (185% of their mean size), with a mean error of +9.3. The other methods' average misses were: PBE0-D3(BJ) 10.0, r²SCAN-D4 10.1, LC-ωPBE-D3(BJ) 10.4, CCSD(T) 9.1 (on 188). Between like-charged cases that differ only in the ion or the ligand, the 2741 changes were off by 121% of their measured mean size, and 93% of the 1754 of a power of ten or more had the right sign. Within one oxidation state, the 2708 changes were off by 120% of their measured mean size, and 93% of the 1736 of a power of ten or more had the right sign. The check of ωB97M-V, whose marks were 2 powers of ten, 50% and 85%, was missed."], "members": [{"member": "Al", "note": "[Al(H₂O)₆]³⁺ + C₂O₄²⁻ ⇌ [Al(C₂O₄)(H₂O)₄]⁺ + 2 H₂O.", "ωB97M-V": 23.8, "PBE0-D3(BJ)": 23.5, "r²SCAN-D4": 23.2, "LC-ωPBE-D3(BJ)": 24.0, "CCSD(T)": 25.6}, {"member": "Sc", "note": "[Sc(H₂O)₇]³⁺ + C₂O₄²⁻ ⇌ [Sc(C₂O₄)(H₂O)₅]⁺ + 2 H₂O.", "ωB97M-V": 21.8, "PBE0-D3(BJ)": 21.9, "r²SCAN-D4": 22.2, "LC-ωPBE-D3(BJ)": 22.0, "CCSD(T)": 24.1}, {"member": "Ti", "note": "[Ti(H₂O)₆]³⁺ + C₂O₄²⁻ ⇌ [Ti(C₂O₄)(H₂O)₄]⁺ + 2 H₂O.", "ωB97M-V": 23.9, "PBE0-D3(BJ)": 24.3, "r²SCAN-D4": 25.2, "LC-ωPBE-D3(BJ)": 23.9}, {"member": "V", "note": "[V(H₂O)₆]³⁺ + C₂O₄²⁻ ⇌ [V(C₂O₄)(H₂O)₄]⁺ + 2 H₂O.", "ωB97M-V": 24.7, "PBE0-D3(BJ)": 25.3, "r²SCAN-D4": 26.8, "LC-ωPBE-D3(BJ)": 24.9}, {"member": "Cr", "note": "[Cr(H₂O)₆]³⁺ + C₂O₄²⁻ ⇌ [Cr(C₂O₄)(H₂O)₄]⁺ + 2 H₂O.", "ωB97M-V": 26.1, "PBE0-D3(BJ)": 26.5, "r²SCAN-D4": 27.5, "LC-ωPBE-D3(BJ)": 26.5}, {"member": "Mn", "note": "[Mn(H₂O)₆]³⁺ + C₂O₄²⁻ ⇌ [Mn(C₂O₄)(H₂O)₄]⁺ + 2 H₂O.", "ωB97M-V": 32.6, "PBE0-D3(BJ)": 33.4, "r²SCAN-D4": 35.0, "LC-ωPBE-D3(BJ)": 33.0}, {"member": "Fe", "note": "[Fe(H₂O)₆]³⁺ + C₂O₄²⁻ ⇌ [Fe(C₂O₄)(H₂O)₄]⁺ + 2 H₂O.", "ωB97M-V": 26.3, "PBE0-D3(BJ)": 26.9, "r²SCAN-D4": 28.5, "LC-ωPBE-D3(BJ)": 26.8}, {"member": "Co", "note": "[Co(H₂O)₆]³⁺ + C₂O₄²⁻ ⇌ [Co(C₂O₄)(H₂O)₄]⁺ + 2 H₂O. Its record lists a doubt.", "ωB97M-V": 29.9, "PBE0-D3(BJ)": 30.6, "r²SCAN-D4": 32.3, "LC-ωPBE-D3(BJ)": 30.7, "CCSD(T)": 36.3}, {"member": "Ga", "note": "[Ga(H₂O)₆]³⁺ + C₂O₄²⁻ ⇌ [Ga(C₂O₄)(H₂O)₄]⁺ + 2 H₂O.", "ωB97M-V": 24.5, "PBE0-D3(BJ)": 24.3, "r²SCAN-D4": 24.3, "LC-ωPBE-D3(BJ)": 24.7, "CCSD(T)": 28.0}, {"member": "Y", "note": "[Y(H₂O)₈]³⁺ + C₂O₄²⁻ ⇌ [Y(C₂O₄)(H₂O)₇]⁺ + H₂O.", "ωB97M-V": 12.8, "PBE0-D3(BJ)": 11.4, "r²SCAN-D4": 12.9, "LC-ωPBE-D3(BJ)": 11.4}, {"member": "Mo", "note": "[Mo(H₂O)₆]³⁺ + C₂O₄²⁻ ⇌ [Mo(C₂O₄)(H₂O)₄]⁺ + 2 H₂O.", "ωB97M-V": 24.0, "PBE0-D3(BJ)": 24.7, "r²SCAN-D4": 25.4, "LC-ωPBE-D3(BJ)": 24.0}, {"member": "Ru", "note": "[Ru(H₂O)₆]³⁺ + C₂O₄²⁻ ⇌ [Ru(C₂O₄)(H₂O)₄]⁺ + 2 H₂O.", "ωB97M-V": 26.6, "PBE0-D3(BJ)": 27.1, "r²SCAN-D4": 28.2, "LC-ωPBE-D3(BJ)": 26.4}, {"member": "Rh", "note": "[Rh(H₂O)₆]³⁺ + C₂O₄²⁻ ⇌ [Rh(C₂O₄)(H₂O)₄]⁺ + 2 H₂O.", "ωB97M-V": 27.9, "PBE0-D3(BJ)": 28.8, "r²SCAN-D4": 30.2, "LC-ωPBE-D3(BJ)": 28.2, "CCSD(T)": 33.3}, {"member": "In", "note": "[In(H₂O)₆]³⁺ + C₂O₄²⁻ ⇌ [In(C₂O₄)(H₂O)₄]⁺ + 2 H₂O.", "ωB97M-V": 20.5, "PBE0-D3(BJ)": 20.3, "r²SCAN-D4": 20.5, "LC-ωPBE-D3(BJ)": 20.7, "CCSD(T)": 23.5}, {"member": "La", "note": "[La(H₂O)₉]³⁺ + C₂O₄²⁻ ⇌ [La(C₂O₄)(H₂O)₇]⁺ + 2 H₂O.", "ωB97M-V": 12.5, "PBE0-D3(BJ)": 12.2, "r²SCAN-D4": 12.3, "LC-ωPBE-D3(BJ)": 12.4}, {"member": "Ce", "note": "[Ce(H₂O)₈]³⁺ + C₂O₄²⁻ ⇌ [Ce(C₂O₄)(H₂O)₇]⁺ + H₂O.", "ωB97M-V": 14.2, "PBE0-D3(BJ)": 13.0, "r²SCAN-D4": 15.1, "LC-ωPBE-D3(BJ)": 13.0}, {"member": "Ir", "note": "[Ir(H₂O)₆]³⁺ + C₂O₄²⁻ ⇌ [Ir(C₂O₄)(H₂O)₄]⁺ + 2 H₂O.", "ωB97M-V": 26.5, "PBE0-D3(BJ)": 27.1, "r²SCAN-D4": 28.4, "LC-ωPBE-D3(BJ)": 26.7, "CCSD(T)": 31.2}, {"member": "Au", "note": "[Au(H₂O)₄]³⁺ + C₂O₄²⁻ ⇌ [Au(C₂O₄)(H₂O)₂]⁺ + 2 H₂O.", "ωB97M-V": 40.2, "PBE0-D3(BJ)": 41.9, "r²SCAN-D4": 44.0, "LC-ωPBE-D3(BJ)": 40.1, "CCSD(T)": 47.5}, {"member": "Bi", "note": "[Bi(H₂O)₈]³⁺ + C₂O₄²⁻ ⇌ [Bi(C₂O₄)(H₂O)₆]⁺ + 2 H₂O.", "ωB97M-V": 20.1, "PBE0-D3(BJ)": 19.7, "r²SCAN-D4": 19.9, "LC-ωPBE-D3(BJ)": 20.3, "CCSD(T)": 24.2}], "agreement": {"margin": 0.5, "all methods": {"on_each_member's_sign": {"agree": 19, "disagree": 0}, "on_each_pair's_order": {"agree": 156, "disagree": 4, "too_close_to_tell": 11}}, "PBE0-D3(BJ) against ωB97M-V": {"on_each_member's_sign": {"agree": 19, "disagree": 0}, "on_each_pair's_order": {"agree": 157, "disagree": 0, "too_close_to_tell": 14}, "mean_difference": 0.211, "mean_absolute_difference_as_percent_of_the_mean_size": 2.6, "mean_absolute_difference_in_changes_between_members_as_percent_of_their_mean_size": 11.3}, "r²SCAN-D4 against ωB97M-V": {"on_each_member's_sign": {"agree": 19, "disagree": 0}, "on_each_pair's_order": {"agree": 157, "disagree": 1, "too_close_to_tell": 13}, "mean_difference": 1.21, "mean_absolute_difference_as_percent_of_the_mean_size": 5.5, "mean_absolute_difference_in_changes_between_members_as_percent_of_their_mean_size": 18.9}, "LC-ωPBE-D3(BJ) against ωB97M-V": {"on_each_member's_sign": {"agree": 19, "disagree": 0}, "on_each_pair's_order": {"agree": 158, "disagree": 0, "too_close_to_tell": 13}, "mean_difference": 0.0421, "mean_absolute_difference_as_percent_of_the_mean_size": 1.5, "mean_absolute_difference_in_changes_between_members_as_percent_of_their_mean_size": 7.0}, "CCSD(T) against ωB97M-V": {"on_each_member's_sign": {"agree": 9, "disagree": 0}, "on_each_pair's_order": {"agree": 34, "disagree": 0, "too_close_to_tell": 2}, "mean_difference": 4.28, "mean_absolute_difference_as_percent_of_the_mean_size": 16.4, "mean_absolute_difference_in_changes_between_members_as_percent_of_their_mean_size": 32.6}}}, {"quantity": "the product's shortest bond from the centre to that ligand, in Å", "methods_and_checks": ["B3LYP-D4 in C-PCM water, with no outer waters. Each species' form was chosen by ωB97M-V, allowing for outer waters, and so needn't be its lowest without them, or in another method."], "members": [{"member": "Al", "note": "In [Al(C₂O₄)(H₂O)₄]⁺.", "B3LYP-D4": 1.859}, {"member": "Sc", "note": "In [Sc(C₂O₄)(H₂O)₅]⁺.", "B3LYP-D4": 2.112}, {"member": "Ti", "note": "In [Ti(C₂O₄)(H₂O)₄]⁺.", "B3LYP-D4": 1.983}, {"member": "V", "note": "In [V(C₂O₄)(H₂O)₄]⁺.", "B3LYP-D4": 1.963}, {"member": "Cr", "note": "In [Cr(C₂O₄)(H₂O)₄]⁺.", "B3LYP-D4": 1.93}, {"member": "Mn", "note": "In [Mn(C₂O₄)(H₂O)₄]⁺.", "B3LYP-D4": 1.892}, {"member": "Fe", "note": "In [Fe(C₂O₄)(H₂O)₄]⁺.", "B3LYP-D4": 1.952}, {"member": "Co", "note": "In [Co(C₂O₄)(H₂O)₄]⁺.", "B3LYP-D4": 1.867}, {"member": "Ga", "note": "In [Ga(C₂O₄)(H₂O)₄]⁺.", "B3LYP-D4": 1.943}, {"member": "Y", "note": "In [Y(C₂O₄)(H₂O)₇]⁺.", "B3LYP-D4": 2.332}, {"member": "Mo", "note": "In [Mo(C₂O₄)(H₂O)₄]⁺.", "B3LYP-D4": 2.065}, {"member": "Ru", "note": "In [Ru(C₂O₄)(H₂O)₄]⁺.", "B3LYP-D4": 2.002}, {"member": "Rh", "note": "In [Rh(C₂O₄)(H₂O)₄]⁺.", "B3LYP-D4": 1.991}, {"member": "In", "note": "In [In(C₂O₄)(H₂O)₄]⁺.", "B3LYP-D4": 2.144}, {"member": "La", "note": "In [La(C₂O₄)(H₂O)₇]⁺.", "B3LYP-D4": 2.531}, {"member": "Ce", "note": "In [Ce(C₂O₄)(H₂O)₇]⁺.", "B3LYP-D4": 2.449}, {"member": "Ir", "note": "In [Ir(C₂O₄)(H₂O)₄]⁺.", "B3LYP-D4": 2.019}, {"member": "Au", "note": "In [Au(C₂O₄)(H₂O)₂]⁺.", "B3LYP-D4": 1.976}, {"member": "Bi", "note": "In [Bi(C₂O₄)(H₂O)₆]⁺.", "B3LYP-D4": 2.321}]}]}